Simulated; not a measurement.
{"material": "amorphous Ge₀.₆Zr₀.₄O₂ on GaN", "family": "amorphous insulators on GaN and silicon carbide", "design": {"channel": "GaN", "host": "Ge", "guest": "Zr", "share": 0.4, "nitrogen": 0}, "what": "band alignment of amorphous Ge₀.₆Zr₀.₄O₂ on GaN(0001)", "method": "The line-up is the mean of 10 stacks in r²SCAN, and the insulator's edges are the median of 6 vibrating cells in dielectric-dependent PBE0. All were quenched with the learned potential PET-MAD. The channel's edges are HSE06's, with spin–orbit coupling. The code is our DFT code, but for the channel's lattice and spin–orbit shift and the permittivity, which are VASP's. The interfaces are abrupt, with no interlayer. A stack has a gap if r²SCAN gives it over 0.3 eV at its one k-point. The others are averaged in, and the barriers are unsound if they are the majority. The optical permittivity is from r²SCAN in VASP.", "check_against_measurements": {"summary": "Barriers for holes were compared with 18 photoemission values from three groups, mostly of simple oxides on GaN. A change of insulator within one group's values was 0.63 eV off, against 1.03 eV for predicting no change, but among the metal oxides alone it was hardly better than predicting no change. Barriers for electrons failed the same check (1.6 eV off, no better than no change), and oxynitrides, the interface's own dipole and the other properties are unchecked.", "properties": {"barrier for holes": {"bar": "missed, with an error in a change of 0.63 eV, where 0.5 was allowed and predicting no change gives 1.03", "least_change_taken_as_resolved": "0.65 eV"}}, "failed": {"barrier for electrons": "an error in a change of 1.63 eV, against a bar of 0.50 and 1.60 for predicting no change"}}, "known_limit": "Against 12 measured cases on GaN and SiC, ten of this method's conduction edges were within about 0.8 eV, as often high as low. MgO's was about 3 eV too low, and that of an oxide of Al and Ti 1.5 eV too high. So a change in the barrier for electrons between insulators was no better than predicting none.", "caveats": ["By our own rule, a cell is partly crystallised if its cations' strongest Bragg peak is over half a perfect crystal's. Glassy ones have 0.15 to 0.4 of it, and some lie between.", "The hybrid's gaps of these glasses can miss those of real films by about 2 eV either way. Silica's is 9.9 eV against a measured 8.9 (Afanas'ev and Stesmans, 2000), and MgO's barriers on GaN are 2.3 eV for holes and 0.1 for electrons, against a measured 1.2 and 2.8 (Supardan and colleagues, 2019)."], "percent_of_stacks_with_a_gap": 100.0, "channel_gap_ev": 3.154, "values": {"electron_barrier_ev": 1.513, "hole_barrier_ev": 1.667, "insulator_gap_ev": 6.334, "density_g_cm3": 4.156, "optical_permittivity": 3.186}, "standard_errors_of_sampling": {"electron_barrier_ev": 0.091, "hole_barrier_ev": 0.114, "insulator_gap_ev": 0.121, "density_g_cm3": 0.069, "optical_permittivity": 0.071}, "partly_crystallised_but_counted_with_the_rest": {"stacks": "0 of 10", "cells_of_the_glass": "0 of 6"}, "definitions": "The barrier for holes is the channel's valence edge less the insulator's, and that for electrons is the insulator's conduction edge less the channel's. By our own rule, the glass's valence edge passes over one filled level for every 20 anions, which in oxides usually puts it 0.2 to 0.7 eV under the highest, and with nitrogen can put it further. Its conduction edge passes over up to as many empty levels that are spread over fewer than ten atoms.", "run_times": ["r²SCAN and HSE06 on the channel's crystal in our DFT code (4 atoms): 11 s on 16 vCPUs (Intel Xeon).", "melt, quench and vibrations of the glass with PET-MAD, 6 runs (105 atoms): 1,312 to 3,438 s each on 4 vCPUs (AMD EPYC, Intel Xeon).", "r²SCAN relaxation of the glass in our DFT code, 6 runs (105 atoms): 125 to 722 s each on 16 vCPUs (AMD EPYC, Intel Xeon).", "levels of the glass in our DFT code, once with HSE06 and twice with dielectric-dependent PBE0, 6 runs (105 atoms): 249 to 643 s each on 16 vCPUs (AMD EPYC, Intel Xeon).", "melt and quench of the insulator on the channel with PET-MAD, 10 runs (291 atoms): 781 to 3,903 s each on 16 vCPUs (AMD EPYC, Intel Xeon).", "r²SCAN relaxation of the stack in our DFT code, 10 runs (381 atoms): 329 to 921 s each on 16 vCPUs (AMD EPYC, Intel Xeon)."]}